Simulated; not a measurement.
{"formula": "LiCrGe2O6", "space_group": "C2/c", "property": "electric field gradients and quadrupole couplings", "method": {"name": "r²SCAN+U (U = 1 eV on Cr)", "program": "dft", "known_error": "In our tests on 74 crystals, none a known magnet or with a U, 83 quadrupole couplings lay typically 10% from the measured ones, but small ones can be far off, and in four salts with nearly degenerate d orbitals Fe's Mössbauer splittings were mostly 1.6 to 3 times too large."}, "notes": ["The gradients are for atoms at rest. Vzz is the tensor's principal value of largest size. A coupling is the size of eQVzz/h, for the isotope's tabulated quadrupole moment Q (Stone, IAEA, INDC(NDS)-0833, 2021). A site's number counts its element's sites in the structure's order.", "The gradients are those of the magnetic state, whose order, uneven filling of the orbitals or slight distortion can give a site a gradient or an asymmetry that the structure's symmetry forbids. Where it makes a site's atoms differ, the largest is given. An NQR line leaves out the hyperfine field of that order, which would split it.", "The remaining notes are on the crystal's structure and ground state.", "A real form can lie above another if it is made at high pressure or temperature. DFT can also misrank two forms, as r²SCAN puts rutile above anatase, and hcp Co above bcc.", "In our tests on oxides, the gap in r²SCAN with a U missed measured ones by 0.5 eV on average, and was about as often too wide as too narrow.", "r²SCAN+U can choose the wrong magnetic order, or give one to a crystal that really has none."], "caution": "The crystal's structure or ground state is in some doubt; see the notes after the results.", "structure": {"cell": {"a": 10.106, "b": 8.607, "c": 5.497, "beta": 111.09}, "sites": [["Li", "4e", 0, 0.2251, 0.25], ["Cr", "4e", 0, 0.5859, 0.25], ["Ge", "8f", 0.2092, 0.0953, 0.7497], ["O", "8f", 0.1039, 0.4094, 0.1415], ["O", "8f", 0.138, 0.0282, 0.4248], ["O", "8f", 0.1414, 0.2802, 0.7077]], "relaxed_in": "r²SCAN+U (U = 1 eV on Cr)", "starting_structure": "a calculated one from the Materials Project"}, "values": {"sites": {"Li": {"Vzz_1e21_V_per_m2": -0.125, "asymmetry": 0.7, "Vzz_axis": "along b", "isotope": "7Li", "quadrupole_coupling_size_MHz": 0.121, "highest_NQR_line_MHz": 0.065}, "Cr": {"Vzz_1e21_V_per_m2": 1.85, "asymmetry": 0.72, "isotope": "53Cr", "quadrupole_coupling_size_MHz": 6.72, "highest_NQR_line_MHz": 3.64}, "Ge": {"Vzz_1e21_V_per_m2": -5.73, "asymmetry": 0.67, "isotope": "73Ge", "quadrupole_coupling_size_MHz": 27.1, "highest_NQR_line_MHz": 4.36}, "O1": {"Vzz_1e21_V_per_m2": 8.11, "asymmetry": 0.67, "isotope": "17O", "quadrupole_coupling_size_MHz": 5.02, "highest_NQR_line_MHz": 1.4}, "O2": {"Vzz_1e21_V_per_m2": 11.1, "asymmetry": 0.67, "isotope": "17O", "quadrupole_coupling_size_MHz": 6.89, "highest_NQR_line_MHz": 1.92}, "O3": {"Vzz_1e21_V_per_m2": 10.5, "asymmetry": 0.14, "isotope": "17O", "quadrupole_coupling_size_MHz": 6.52, "highest_NQR_line_MHz": 1.95}}}, "ground_state": {"method": "r²SCAN+U", "program": "dft", "energy_above_hull_meV_per_atom": 43, "magnetic_order": "ferromagnetic", "kind_of_order_is_decided_in_this_method": false}, "notes_on_the_results": {"notes": ["The remaining notes are on the crystal's structure and ground state.", "Another structure of this formula, a measured one (COD 2016855) in space group P2_1/c, lies 14 meV per atom below the crystal.", "The magnetic order is undecided, since the lowest states are too close to rank with confidence.", "The gap depends on the order: in r²SCAN+U and on the same k-points, another state, with opposed spins and no net moment, has a gap that is 0.12 eV wider."]}, "run_times": {"this_property": ["r²SCAN+U single point with electric field gradients (20 atoms, 256 k-points, spin-polarised): 33 s on 16 vCPUs (AMD EPYC)."]}}